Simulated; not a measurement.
{"formula": "LiHoS2", "space_group": "R-3m", "property": "refractive index and optical absorption", "method": {"name": "r²SCAN by independent particles, moved to HSE06's gap, without excitons, local fields, phonons or spin–orbit coupling", "program": "our DFT code"}, "notes": ["The 4f electrons of Ho are held in the core, so every transition from or to them is missing, and the real crystal can absorb light below these onsets.", "The onsets share the error of HSE06's gap. In our tests on six semiconductors with 4f electrons in the core, HSE06's gap was narrower than the measured one, mostly an edge of absorption, by 0.35 eV on average and by up to 0.6.", "Coordinates of k are in the reciprocal axes of the conventional cell.", "The remaining notes are on the crystal's structure and ground state.", "Ho is calculated as trivalent, with its 4f electrons held in the core, so their moment and levels are left out. Its PAW file is pslibrary's, regenerated with an added f projector that was set by agreement with VASP.", "The gap in r²SCAN is usually too narrow, but the 4f levels that are left out, above all Pr's and Tb's, can really lie inside a wide gap, and make the real one narrower still."], "caution": "The crystal's structure or ground state is in some doubt; see the notes after the results.", "structure": {"cell": {"a": 3.883, "c": 18.489}, "sites": [["Li", "3a", 0, 0, 0], ["Ho", "3b", 0, 0, 0.5], ["S", "6c", 0, 0, 0.2495]], "relaxed_in": "r²SCAN", "starting_structure": "a calculated one from the Materials Project"}, "values": {"refractive_index_at_long_wavelengths": 2.31, "electronic_permittivity": 5.35, "refractive_index_at_589_nm": 2.42, "refractive_index_at_589_nm_by_polarisation": {"across c": 2.46, "along c": 2.35}, "birefringence_at_long_wavelengths": 0.093, "birefringence_at_589_nm": 0.114, "abbe_number": 16, "onset_of_direct_absorption_at_1_per_μm_eV": 4.01, "onset_above_band_gap_eV": 1.13, "onset_of_direct_absorption_at_10_per_μm_eV": 4.04, "direct_absorption_at_589_nm_per_μm": 0, "efficiency_of_an_ideal_solar_cell_0.5_μm_thick_by_direct_absorption_percent": 0.0}, "ground_state": {"method": "r²SCAN", "program": "our DFT code", "energy_above_hull_meV_per_atom": 0, "magnetic_order_without_4f_moments": "none"}, "notes_on_the_results": {"notes": ["Every transition is moved up by 0.60 eV, which makes the least direct gap 4.01 eV, as in HSE06. The band gap in HSE06 is 2.88 eV, and without phonons nothing is absorbed between the two.", "The transition across r²SCAN's least direct gap, at the zone-boundary point k = (0, 0.5, 1), is allowed: its Kane energy 2|p|²/m is 2.32 eV, as a mean over polarisations (1.1 across c and 4.7 along c). Another strong transition lies only 0.14 eV higher, and isn't counted.", "Up to 11 eV, the mean ε₂, smoothed, has peaks of 9.6 at 4.7 eV and 9.9 at 7.2 eV.", "Sunlight (AM1.5G) offers 2.6 mA/cm² above the band gap of 2.88 eV, of which a film 500 nm thick on a mirror, with no reflection at its front, absorbs 0.0 by direct transitions. With only the radiative loss of a perfect absorber with that gap, a film's efficiency would be 0.0%. With so indirect a gap a real film also absorbs with a phonon's help, as silicon does, and could be far more efficient.", "The remaining notes are on the crystal's structure and ground state.", "Learned potentials relaxed some other structures of this formula and put them higher, and DFT didn't calculate them, so one may still be lower."], "on_the_method": {"known_error": "We have no test with 4f electrons held in the core, and in our tests on 54 other crystals with direct gaps over 1.2 eV, it missed the refractive index measured below the gap by 3% on average."}}, "run_times": {"this_property": ["Our DFT code, HSE06 single point with band energies (4 atoms, 108 k-points, bands at 2 k-points): 18 s on 16 vCPUs (AMD EPYC).", "Our DFT code, r²SCAN single point with independent-particle optics, 2 runs (4 atoms, 196 k-points): 4 s (1 k-point for the optics, 14 empty bands) and 22 s (22 empty bands) on 4 vCPUs (AMD EPYC).", "Together these used 6.5 vCPU-minutes."]}}